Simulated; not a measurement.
{"property": "cleavage", "host": "MoP", "host_structure": "WC-type", "plane": "(1 1 -2 0)", "series": ["The cleavage of WC-type MoP", "The cleavage of WC-type crystals on (1 1 -2 0)"], "definition": "The work of separation is the energy to part the crystal at a cut, per unit area, and so is the sum of the two new faces' energies. The rigid one moves the two sides apart with no atom relaxed, and the traction is its slope with the opening. The cut is the one with the lowest relaxed work that was found in the plane's own cell, and the lowest work also counts any wider cell that was searched. Griffith's toughness is the stress intensity at which a sharp mode-I crack on this plane releases the lowest work, by anisotropic elasticity in plane strain. It is given as a range over the directions of the crack's front. It leaves out lattice trapping and plastic flow, so a ductile metal's real toughness is far higher. The z axis is the plane's normal, so a slab's upper face is (1 1 -2 0).", "method": "r²SCAN in VASP 6.6.1 (a patched build), on 20 atoms that are 16.2 Å thick, in a cell of 3.18 × 5.60 Å, with about 12.5 Å of vacuum once they're apart. The learned potential PET-MAD ranked 2 cuts of the plane's own cell, and searched the lowest for other forms, in 90 relaxations from shakes and bursts of heat. It searched 3 doubled cells likewise, for reconstructions and stepped cuts, in 918 more. r²SCAN then relaxed the starts that are listed, and every value and structure here is DFT's. No atom was added or removed, and a reconstruction of a longer period would be missed. Proposed forms in which a layer peels off were left out, since in a metastable crystal they begin another phase. So were clean faces on which the search's heat or hard shakes had put an atom on another element's site, or sunk one metal below another, which takes diffusion. The slab's middle, with 4 of its atoms, was held as in the crystal. The rest was relaxed on 48 k-points, and the energy is on 128 k-points, with Methfessel–Paxton smearing of 0.2 eV and, where its faces differ, a dipole correction. A relaxation had that only if the slab has a gap and its two vacuum levels differ by over 1 eV. The closed cell has the same points in the plane, and its cut was opened by lengthening its third vector, with fewer points along that as it opens, which can move the curve's tail by up to 3% of the work. All values are from plane waves to 600 eV and the PAW datasets Mo_sv_GW and P_h. Stresses were corrected for the basis's Pulay stress. Moments, parallel on each face, were tried on any d elements among the atoms that lose bonds. A magnetic state is given if it's over 4 meV lower, so where moments are just setting in, a traction can be too high by a few per cent of the peak. PBEsol, RPBE and r²SCAN+rVV10 repeated the key energies, and the traction at r²SCAN's peak, as single points on its structures, strained to their own lattices, but for r²SCAN+rVV10, which is on r²SCAN's. The other functionals had the starting moments of r²SCAN's magnetic states, and tried no others. Bader's charges are from critic2. Neighbours are listed out to 2.99 Å, or to 1.22 times the nearest one's distance if that is more, and gaps are those on the k-mesh. There is no spin–orbit coupling, zero-point motion or temperature.", "known_errors": "The main method missed its check against published measurements, most of them taken from abstracts or at second hand: Griffith's toughness was off by 64% (1.3 MPa√m) at the median of 12 measured planes of metallic crystals, and too low in 9, as plastic flow adds to the real one, and the order was right in 60% of the pairs whose measurements differ by over 30%. The plane of lowest toughness was one that is seen to cleave most readily in 36 of 47 crystals. In a sample of planes, a finer k-mesh or a thicker slab moved the work by under 1%, but by 3% where a face reconstructs deeply. Single points in a second code, our DFT code, on the same structures gave most works within 2%, and all within about 4%. With dispersion a slab still attracts its images: twice the vacuum raised such functionals' works by up to 0.013 J/m², which is 3% of a layered crystal's. A harder search of the wider cells was then added wherever a wider form competes, except in metallic elements, but such a plane may have a still lower one. The traction is that of the cut of the lowest rigid work, and on the learned potential another cut's peak is over 10% lower in 4% of planes.", "doubts": ["Some of these results are doubtful; see the notes after them."], "rigid_work_of_separation_J_per_m2": {"r2SCAN": 5.66, "PBEsol": 5.98, "RPBE": 4.9, "r2SCAN+rVV10": 6.27}, "relaxed_work_of_separation_J_per_m2": {"r2SCAN": 5.11, "PBEsol": 5.53, "RPBE": 4.43, "r2SCAN+rVV10": 5.71}, "relaxed_work_of_separation_in_a_wider_cell_J_per_m2": {"r2SCAN": 4.82, "PBEsol": 5.2, "RPBE": 4.08, "r2SCAN+rVV10": 5.42}, "agreement_on_the_lowest_work": "The methods span 1.34 J/m², or 27% of their mean size.", "peak_traction_GPa": {"r2SCAN": 40.7, "PBEsol": 42.3, "RPBE": 36.7, "r2SCAN+rVV10": 42.2}, "agreement_on_the_traction": "The methods span 5.6 GPa, or 14% of their mean size.", "opening_at_the_peak_r2SCAN_ang": 0.6, "Griffith_toughness_r2SCAN_MPa_sqrt_m": [1.25, 1.34], "stiffness_along_the_normal_r2SCAN_GPa": 366, "cut": {"bonds_broken_in_the_cell": "4 Mo–P of 2.45 Å", "outermost_atoms": "1 Mo + 1 P on both faces", "gap_between_its_atomic_planes_ang": 1.62, "bonds_broken_per_nm2": 22.4, "rigid_work_per_broken_bond_r2SCAN_eV": 1.58}, "perfect_crystal_r2SCAN": {"space_group": "P-6m2 (187)", "conventional_cell_to_which_the_indices_refer": {"a_ang": 3.235, "c_ang": 3.182, "gamma": 120.0}, "atoms": [{"element": "Mo", "neighbours_ang": "6 P at 2.453", "bader_charge_e": 0.77}, {"element": "P", "neighbours_ang": "6 Mo at 2.453", "bader_charge_e": -0.77}]}, "rigid_opening_r2SCAN": {"columns": ["opening_ang", "energy_J_per_m2", "traction_GPa", "largest_moment_muB"], "rows": ["0 | 0.0 | -0.02 | –", "0.15 | 0.167 | 20.5 | –", "0.3 | 0.578 | 32.8 | –", "0.45 | 1.123 | 38.8 | –", "0.6 | 1.724 | 40.7 | –", "0.8 | 2.529 | 39.3 | –", "1.05 | 3.443 | 33.1 | –", "1.4 | 4.33 | 18.3 | 0.75", "1.9 | 4.978 | 8.91 | 1.01", "2.6 | 5.388 | 3.56 | 0.98", "3.6 | 5.591 | 0.92 | 0.99", "apart | 5.664 | – | 1.01"]}, "starts_on_the_coarser_mesh_r2SCAN": [{"start": "the rigid cut", "work_J_per_m2": 5.2}, {"start": "the rigid cut", "cut": {"bonds_broken_in_the_cell": "6 Mo–P of 2.45 Å", "outermost_atoms": "1 P on the upper face and 1 Mo on the lower", "shape": "it shares one atomic plane's atoms between the sides"}, "work_J_per_m2": 5.93}, {"start": "a trial of moments", "work_J_per_m2": 5.11, "ended": "as the one given"}, {"start": "a shake of the best", "work_J_per_m2": 5.11}, {"start": "the potential's lowest", "cells": 2, "work_J_per_m2": 4.82, "ended": "as the one given"}], "relaxed_slab_r2SCAN": {"work_function_eV": 4.48, "moment_muB_per_cell": 3.83, "outermost_atoms_of_either_face": [{"element": "P", "depth_ang": 0.0, "moved_outwards_ang": 0.15, "moved_sideways_ang": 0.12, "neighbours_ang": "2 Mo at 2.441, 2 Mo at 2.511", "bader_charge_e": -0.7, "moment_muB": 0.01}, {"element": "Mo", "depth_ang": 0.37, "moved_outwards_ang": -0.23, "moved_sideways_ang": 0.17, "neighbours_ang": "2 P at 2.397, 2 P at 2.441, 1 Mo at 2.968", "bader_charge_e": 0.72, "moment_muB": 1.15}, {"element": "P", "depth_ang": 1.76, "moved_outwards_ang": 0.01, "moved_sideways_ang": 0.03, "neighbours_ang": "2 Mo at 2.397, 2 Mo at 2.434, 2 Mo at 2.459", "bader_charge_e": -0.82, "moment_muB": -0.02}, {"element": "Mo", "depth_ang": 1.77, "moved_outwards_ang": -0.01, "moved_sideways_ang": 0.01, "neighbours_ang": "2 P at 2.434, 2 P at 2.447, 2 P at 2.511, 1 Mo at 2.968", "bader_charge_e": 0.8, "moment_muB": 0.1}], "structure": {"cell_ang": [[3.182, 0.0, 0.0], [0.0, 5.604, 0.0], [0.0, 0.0, 27.1]], "atoms_ang": ["Mo 0.000 2.627 6.477", "P -1.591 0.814 6.105", "Mo 0.000 5.611 7.873", "P -1.591 3.769 7.860", "Mo 0.000 8.418 9.474", "P -1.591 6.549 9.479", "Mo 0.000 11.208 11.097", "P -1.591 9.336 11.097", "Mo 0.000 14.009 12.720", "P -1.591 12.141 12.720", "Mo 0.000 16.811 14.338", "P -1.591 14.943 14.338", "Mo 0.000 19.614 15.962", "P -1.591 17.742 15.962", "Mo 0.000 22.427 17.585", "P -1.591 20.558 17.580", "Mo 0.000 25.224 19.186", "P -1.591 23.381 19.199", "Mo 0.000 27.844 20.581", "P -1.591 26.030 20.954"]}}, "slab_in_the_wider_cell_r2SCAN": {"cell": "3.18 × 11.21 Å", "sort": "a reconstruction of the same cut", "work_function_eV": 4.77, "outermost_atoms_of_the_upper_face": [{"element": "P", "depth_ang": 0.0, "neighbours_ang": "1 Mo at 2.423, 2 Mo at 2.463, 1 Mo at 2.688", "bader_charge_e": -0.69}, {"element": "P", "depth_ang": 0.44, "neighbours_ang": "2 Mo at 2.428, 2 Mo at 2.530", "bader_charge_e": -0.68}, {"element": "Mo", "depth_ang": 0.66, "neighbours_ang": "2 P at 2.330, 2 P at 2.428, 1 P at 2.688, 1 Mo at 2.990", "bader_charge_e": 0.76}, {"element": "Mo", "depth_ang": 1.12, "neighbours_ang": "1 P at 2.407, 2 P at 2.463, 2 Mo at 2.662, 1 P at 2.752", "bader_charge_e": 0.7}, {"element": "P", "depth_ang": 1.91, "neighbours_ang": "1 Mo at 2.407, 2 Mo at 2.491, 2 Mo at 2.555", "bader_charge_e": -0.79}], "outermost_atoms_of_the_lower_face": [{"element": "P", "depth_ang": 0.0, "neighbours_ang": "1 Mo at 2.427, 2 Mo at 2.462, 1 Mo at 2.694", "bader_charge_e": -0.69}, {"element": "P", "depth_ang": 0.44, "neighbours_ang": "2 Mo at 2.429, 2 Mo at 2.527", "bader_charge_e": -0.68}, {"element": "Mo", "depth_ang": 0.66, "neighbours_ang": "2 P at 2.329, 2 P at 2.429, 1 P at 2.694, 1 Mo at 2.993", "bader_charge_e": 0.76}, {"element": "Mo", "depth_ang": 1.12, "neighbours_ang": "1 P at 2.410, 2 P at 2.462, 2 Mo at 2.661, 1 P at 2.753", "bader_charge_e": 0.7}, {"element": "P", "depth_ang": 1.92, "neighbours_ang": "1 Mo at 2.410, 2 Mo at 2.493, 2 Mo at 2.555", "bader_charge_e": -0.79}], "structure": {"cell_ang": [[3.182, 0.0, 0.0], [0.0, 11.207, 0.0], [0.0, 0.0, 27.1]], "atoms_ang": ["Mo -0.001 3.040 6.367", "P -1.592 1.218 6.144", "Mo -0.001 5.465 8.122", "P -1.592 3.638 7.959", "Mo -0.001 8.463 9.368", "P -1.592 6.586 9.519", "Mo -0.001 11.183 11.097", "P -1.592 9.329 11.053", "Mo -0.001 14.009 12.720", "P -1.592 12.141 12.720", "Mo -0.001 16.811 14.338", "P -1.592 14.943 14.338", "Mo -0.001 19.617 15.916", "P -1.592 17.743 15.937", "Mo -0.001 22.473 17.693", "P -1.592 20.595 17.539", "Mo -0.001 25.355 19.272", "P -1.592 23.445 19.440", "Mo -0.001 28.262 20.694", "P -1.592 26.441 20.912", "Mo -1.592 7.157 6.825", "P -3.183 5.651 5.703", "Mo -0.001 11.344 7.783", "P -1.592 9.432 7.620", "Mo -0.001 13.952 9.541", "P -1.592 12.090 9.467", "Mo -0.001 16.816 11.138", "P -1.592 14.940 11.122", "Mo -0.001 19.613 12.720", "P -1.592 17.745 12.720", "Mo -0.001 22.414 14.338", "P -1.592 20.547 14.338", "Mo -0.001 25.192 15.969", "P -1.592 23.337 16.006", "Mo -0.001 27.962 17.517", "P -1.592 26.101 17.592", "Mo -0.001 30.681 18.936", "P -1.592 28.855 19.099", "Mo 1.590 32.378 20.230", "P -0.001 30.869 21.352"]}}, "notes_on_the_results": {"doubts": ["From either of two starts, a single point for PBEsol's value kept under half the moments of the state that it repeats, so it may be another magnetic state's.", "From either of two starts, a single point for RPBE's value kept under half the moments of the state that it repeats, so it may be another magnetic state's.", "r²SCAN gave the host's atoms at the faces moments of up to 1.15 μB, though the crystal isn't a magnet. It tends to overstate metals' magnetism.", "The wider slab's relaxation reaches its held middle, whose bonds changed by up to 1.2% and whose forces reach 0.5 eV/Å. So a thicker slab may give a lower work."]}, "run_times": ["r²SCAN relaxation of the crystal, in VASP (2 atoms): 199 s on 16 vCPUs (Intel Xeon).", "a search of cuts and their faces on the learned potential PET-MAD (20 atoms): 270 s on 16 vCPUs (AMD EPYC).", "r²SCAN relaxation of a slab, in VASP, 3 runs (20 atoms): 1,590 to 3,865 s each on 16 vCPUs (AMD EPYC).", "r²SCAN relaxation of a slab, from a shake, in VASP (20 atoms): 3,422 s on 16 vCPUs (AMD EPYC).", "r²SCAN single point of a slab, in VASP, 4 runs (20 atoms): 422 to 2,888 s each on 16 vCPUs (AMD EPYC).", "r²SCAN single point of the closed cell, in VASP (20 atoms): 731 s on 16 vCPUs (AMD EPYC).", "r²SCAN single point of a partly opened cut, in VASP, 10 runs (20 atoms): 648 to 4,545 s each on 16 vCPUs (AMD EPYC, Intel Xeon).", "PBEsol relaxation of the crystal, in VASP (2 atoms): 52 s on 16 vCPUs (AMD EPYC).", "PBEsol single point of the closed cell, in VASP (20 atoms): 357 s on 16 vCPUs (AMD EPYC).", "PBEsol single point of a slab, in VASP, 4 runs (20 atoms): 744 to 1,674 s each on 16 vCPUs (AMD EPYC).", "PBEsol single point of a partly opened cut, in VASP (20 atoms): 540 s on 16 vCPUs (AMD EPYC).", "RPBE relaxation of the crystal, in VASP (2 atoms): 52 s on 16 vCPUs (AMD EPYC).", "RPBE single point of the closed cell, in VASP (20 atoms): 548 s on 16 vCPUs (AMD EPYC).", "RPBE single point of a slab, in VASP, 4 runs (20 atoms): 1,398 to 1,927 s each on 16 vCPUs (AMD EPYC).", "RPBE single point of a partly opened cut, in VASP (20 atoms): 398 s on 16 vCPUs (AMD EPYC).", "r²SCAN+rVV10 single point of the closed cell, in VASP (20 atoms): 844 s on 16 vCPUs (Intel Xeon).", "r²SCAN+rVV10 single point of a slab, in VASP, 3 runs (20 atoms): 2,140 to 3,440 s each on 16 vCPUs (AMD EPYC, Intel Xeon).", "r²SCAN+rVV10 single point of a partly opened cut, in VASP (20 atoms): 968 s on 16 vCPUs (AMD EPYC).", "a search of faces in a wider cell on the learned potential PET-MAD, 6 runs (40 atoms): 395 to 1,313 s each on 16 vCPUs (AMD EPYC).", "r²SCAN relaxation of a slab, in VASP, 2 runs (40 atoms): 2,066 to 2,729 s each on 32 vCPUs (AMD EPYC).", "r²SCAN trial of moments, in VASP (40 atoms): 4,040 s on 32 vCPUs (Intel Xeon).", "r²SCAN single point of a slab, in VASP, 2 runs (40 atoms): 3,583 to 6,756 s each on 32 vCPUs (AMD EPYC).", "PBEsol single point of a slab, in VASP, 3 runs (40 atoms): 1,418 to 2,705 s each on 32 vCPUs (AMD EPYC).", "RPBE single point of a slab, in VASP, 3 runs (40 atoms): 1,808 to 4,788 s each on 32 vCPUs (AMD EPYC, Intel Xeon).", "r²SCAN+rVV10 single point of a slab, in VASP, 2 runs (40 atoms): 2,739 to 6,271 s each on 32 vCPUs (AMD EPYC).", "r²SCAN phonons and stiffness of the unstrained crystal, in VASP (32 atoms): 6,111 s on 32 vCPUs (AMD EPYC)."]}